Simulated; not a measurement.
{"formula": "Mn2MoAl", "space_group": "P4/mmm", "property": "magnetic ground state among collinear orders", "method": {"name": "r²SCAN", "program": "dft", "known_error": "On metals of V to Ni other than oxides and halides in our tests, it told rightly whether a magnet has a net moment or is an antiferromagnet in 82 of 96, made strong magnets' net moments 14% too large on average, and gave moments to 13 of 22 that have no magnetic order. Its competing phases and elements may have used any of our builds. Put on one zero, their energies agreed within 0.13 meV per atom in nine of ten, but about one magnetic run in fifty ended in another state."}, "notes": ["The moments are spins alone, and a site's is that within a sphere whose radius is about 0.4 of its atom's shortest bond.", "The polarisation is averaged over about 0.1 eV.", "Moments that are too large can reverse the polarisation's sign, as they do in iron.", "In our tests r²SCAN made most magnetic metals' net moments too large, a few by over half. A weak moment can be several times too large, and even a large one may not be real.", "r²SCAN's large moments on Mn made several metals' volumes over 5% too large in our tests."], "caution": "Some of these results are doubtful; see the notes after them.", "values": {"magnetic_order": "ferrimagnetic", "kind_of_order_is_decided_in_this_method": true, "net_moment_μB_per_formula_unit": 5.35, "magnetisation_T": 1.07, "site_moments_μB": {"Mn": 3.34, "Mo": -0.99, "Al": -0.12}, "spin_polarisation_at_fermi_level_percent": 42, "list_of_orders": [{"order": "parallel spins on Mn with Mo opposed", "energy_meV_per_magnetic_atom": 0}, {"order": "spins opposed in none of the Mn–Mn pairs at 2.89 Å, all at 3.04 Å and half at 3.14 Å", "energy_meV_per_magnetic_atom": 67}, {"order": "spins opposed in none of the Mn–Mn pairs at 2.89 Å, all at 3.04 Å and all at 3.14 Å", "energy_meV_per_magnetic_atom": 98}, {"order": "spins opposed in none of the Mn–Mn pairs at 2.89 Å, none at 3.04 Å and half at 3.14 Å", "energy_meV_per_magnetic_atom": 121}, {"order": "spins opposed in all of the Mn–Mn pairs at 2.89 Å, all at 3.04 Å and half at 3.14 Å", "energy_meV_per_magnetic_atom": 129}]}, "structure": {"cell": {"a": 3.136, "c": 5.928}, "sites": [["Mn", "2g", 0, 0, 0.2437], ["Mo", "1c", 0.5, 0.5, 0], ["Al", "1d", 0.5, 0.5, 0.5]], "relaxed_in": "r²SCAN", "starting_structure": "a calculated one from the Open Quantum Materials Database"}, "ground_state": {"method": "r²SCAN", "program": "dft", "energy_above_hull_meV_per_atom": 125}, "notes_on_the_results": {"notes": ["By their coarse meshes of k-points, the list's energies can be several meV off.", "Another structure of this formula, one built by analogy with a form of Mn₂WAl, in space group Fm-3m, lies 52 meV per atom below the crystal.", "This is the lowest state found from 13 collinear starts. The list's distances and energies, per Mn, are from rougher runs with fewer k-points, on the structure relaxed from parallel spins. With the two compared states relaxed and with the full k-points, the best other state whose large spins aren't parallel lies 26 meV per Mn higher. The best other state turns over less often than the simplest orders do, as with two layers up and two down, or unevenly, as with one spin in four. Against parallel spins, the lowest of the simplest lies at +100 meV per Mn with the full k-points. The list leaves out further states, from +139 up.", "The best other state, which lay at +67 meV per Mn in the rougher runs, has relaxed into a structure that differs from the ground state's by a strain of up to 5.5%. A start with parallel spins that is relaxed from there reaches no clearly lower form."]}}